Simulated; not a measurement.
{"fragment": "TaH(NH3)Cp2", "formula": "TaC10H14N", "abbreviations": {"Cp": "cyclopentadienyl, C5H5"}, "face": "ε-TaN(10-11)", "about": "Part of a network of reactions for the thermal atomic layer deposition of TaN on itself. The slab was cut from the crystal at rev-vdW-DF2's lattice (a = 5.210, c = 2.913 Å), and is 9.2 Å thick, with its lowest 58% of atoms held and N outermost. In rev-vdW-DF2 it had the lowest surface energy of 12 endings with the film's own formula, of 4 low-index faces that aren't polar, each in its smallest cell. In rev-vdW-DF2's tests of this slab with Cl, CO and an adatom, a finer k-mesh than the energies' moved an energy of adsorption by up to 0.02 eV (0.7%), a wider cell (where the site was the same) by 0.006 eV (0.3%), and more held layers by 0.03 eV (1.1%), where the percentages are of those energies' mean size. Vibrations are taken on a rigid slab, so by the reduced mass the stretch of a bond to one of its N, other than H's, can be a quarter or more too low. The film is taken to be this form of the crystal, though it may grow in another, or be amorphous.", "method": "Plane-wave PAW DFT. rev-vdW-DF2 made the structures and vibrations, from starts that learned potentials proposed, and r²SCAN+rVV10, optB88-vdW and RPBE are single points on those structures. optB88-vdW is close kin to rev-vdW-DF2, so their agreement shows little, and RPBE has no dispersion, so it binds large fragments too weakly. A star marks what is adsorbed. Each fragment is alone in its cell on a clean face, where a film that grows is crowded and rough. Energies are electronic, with no zero-point energy unless they say so. The slab is Ta84N84, with its lowest 98 atoms held, in a cell of 1.96 nm² by 27.5 Å, with a dipole correction. Its k-mesh is 2×2 shifted for structures and 2×2 shifted for energies, which are extrapolated from a Gaussian smearing of 0.2 eV. Each energy had a search for lower electronic states. rev-vdW-DF2's also tested for a magnet, and the other methods have spin only where it found one. Free molecules and solids were relaxed in rev-vdW-DF2 too, in cells and meshes of their own, and each method has one cutoff for them and the slab. Atoms count as bonded within 1.22 times the sum of their covalent radii plus 0.1 Å, and hollows of different stacking aren't told apart. Wavenumbers are with the slab held still, so by the reduced mass the stretch of a bond to one of its atoms is too low, by up to about half where that atom is much the lighter.", "search": "The learned potential PET-MAD relaxed 112 starts, which were made by docking it at random sites. It then tried 96 changes to the lowest. Another learned potential relaxed 144 more starts. DFT relaxed 5 of the proposed structures. Its state came from none of those searches' starts, but from a second search or a saddle's descent.", "known_errors": ["Against 9 binding energies of H, O and small molecules on Ru, Rh and Ir, derived from measurements, the mean absolute error was 0.33 eV (29% of the mean size) in rev-vdW-DF2, 0.49 (43%) in r²SCAN+rVV10, 0.33 (29%) in optB88-vdW and 0.29 (25%) in RPBE. In rev-vdW-DF2, all of them were too strong. RPBE's error is mostly that of NH₃ and two alkanes, which it binds too weakly or not at all. In rev-vdW-DF2, 7 differences between them of over 0.2 eV (0.61 on average) were 25% off, and 100% had the right sign. So rev-vdW-DF2 missed our pass mark (0.2 eV and 25%, with differences under 50% off and 85% right in sign). Trends between faces are barely tested. No measured case had a halogen, a precursor or a large ligand, or was on Mo or a compound.", "In all 26 whole reactions that were checked against tabulated enthalpies (of metal halides, carbonyls and RuO₄), all four methods put the way from the gaseous precursor to the film too far uphill, by a mean 1.6 to 1.9 eV a molecule (47% to 57% of the mean size). Their spread doesn't show this error, and how it's shared among the steps is unknown.", "A random 75 early fragments were searched again, about three times as hard and from another seed. In rev-vdW-DF2 that found a state over 0.1 eV lower (3% of a mean formation energy) in 6 of them, by at most 0.8 eV. The larger ones among them had had about 50 to 65 starts on PET-MAD, where later ones have 112."], "first_starts_that_became_something_else_on_PET-MAD": {"Ta(NH3)Cp2* + H*": 9, "TaH(cyclo[CCHCHCHCH])(NH3)(Cp)* + H*": 5, "TaHCp2* + NH3*": 2, "Ta(CpH)(NH3)(Cp)*": 2}, "formation_energy_eV": {"reaction": "Ta(solid) + 10 CH4(g) + NH3(g) → TaH(NH3)Cp2* + 14.5 H2(g)", "rev-vdW-DF2": 7.02, "r²SCAN+rVV10": 7.86, "optB88-vdW": 7.08, "RPBE": 11.84, "range": "4.82 eV, 57% of their mean size (0.84 eV without RPBE)", "signs": "agree"}, "in_rev-vdW-DF2": {"bonded": "Ta to 2 N and 4 Ta; C to 3 Ta; H to 1 Ta (×3); C to 1 Ta (×4); C to 2 Ta (×3)", "bonds_to_the_slab_Å": {"Ta1–N(s)": [2.08, 2.11], "Ta1–Ta(s)": [2.87, 2.87, 3.19, 3.25], "C2–Ta(s)": [2.49, 2.5, 2.71], "H3–Ta(s)": [2.15], "C4–Ta(s)": [2.33], "C8–Ta(s)": [2.35], "C10–Ta(s)": [2.4, 2.43], "C14–Ta(s)": [2.29], "C16–Ta(s)": [2.56, 2.67], "C18–Ta(s)": [2.51, 2.52], "H19–Ta(s)": [2.17], "C20–Ta(s)": [2.37], "H22–Ta(s)": [1.93]}, "own_bonds_Å": {"C2–C4": 1.45, "Ta1–C6": 2.17, "C4–C6": 1.48, "Ta1–C8": 2.38, "C6–C8": 1.51, "C2–C10": 1.52, "C8–C10": 1.53, "C12–C14": 1.43, "Ta1–C16": 2.45, "C14–C16": 1.52, "Ta1–H17": 2.01, "C16–H17": 1.15, "C16–C18": 1.53, "C12–C20": 1.39, "C18–C20": 1.47, "Ta1–H22": 1.93, "Ta1–N23": 2.35}, "bader_charge_e": -1.44, "bader_charges_e": {"Ta1": 1.83, "C2": -0.38, "C4": -0.22, "C6": -0.29, "C8": -0.42, "C10": -0.41, "C12": -0.02, "C14": -0.31, "C16": -0.4, "C18": -0.34, "C20": -0.21, "N23": -1.05}, "work_function_eV": {"clean": 4.27, "with_it": 3.26}, "d_band_centre_of_the_bonded_atoms_when_clean_eV": 0.91, "largest_move_of_a_slab_atom_Å": 0.17, "wavenumbers_cm-1": "93 106 114 137 148 162 167 179 200 210 234 243 291 306 312 330 340 380 421 504 539 562 569 574 591 625 630 670 696 710 744 772 790 800 838 854 867 872 886 889 896 922 974 981 1010 1014 1035 1058 1072 1125 1136 1138 1181 1201 1224 1231 1248 1271 1317 1326 1365 1425 1514 1590 1601 2388 2561 2616 2914 2965 2991 3032 3056 3091 3114 3322 3422 3437", "poses_and_their_eV_above_it_on_the_structures_mesh": [["Ta to 2 N and 4 Ta; C to 3 Ta; H to 1 Ta (×3); C to 1 Ta (×4); C to 2 Ta (×3)", 0.0], ["Ta to 1 N and 2 Ta; C to 1 Ta (×3); C to 2 Ta (×2); H to 1 Ta", 0.2], ["Ta to 1 N and 2 Ta; C to 2 Ta; C to 1 Ta; H to 2 Ta", 0.21], ["Ta to 1 N and 2 Ta; C to 1 Ta (×3); C to 2 Ta; C to 3 Ta; H to 1 Ta (×2); H to 2 Ta", 0.53], ["Ta to 1 N and 2 Ta; C to 2 Ta; H to 1 Ta; C to 1 Ta (×2); H to 2 Ta", 0.61]], "structure_Å": "Ta1 0.00 0.00 1.03; C2 3.69 -0.77 0.90; H3 4.69 -1.11 1.31; C4 2.57 -1.45 1.52; H5 2.69 -2.47 1.88; C6 1.73 -0.48 2.26; H7 1.67 -0.60 3.35; C8 2.11 0.88 1.71; H9 2.08 1.72 2.42; C10 3.44 0.74 0.97; H11 4.25 1.34 1.42; C12 -4.17 -2.14 1.90; H13 -5.19 -2.24 2.29; C14 -3.54 -0.89 1.64; H15 -3.74 -0.01 2.26; C16 -2.14 -1.20 1.14; H17 -1.43 -1.01 2.02; C18 -2.11 -2.72 0.96; H19 -1.21 -3.22 1.41; C20 -3.37 -3.22 1.53; H21 -3.57 -4.26 1.77; H22 -1.20 1.51 0.98; N23 -0.53 1.00 3.09; H24 -1.53 1.08 3.27; H25 -0.09 0.57 3.91; H26 -0.18 1.97 3.02; Ta(s) -1.28 -1.14 -1.27; Ta(s) -1.66 2.10 -0.80; Ta(s) 2.05 -1.66 -0.75; N(s) -0.17 0.67 -0.92; Ta(s) 1.78 1.67 -0.48; N(s) 0.20 -1.88 0.09; Ta(s) 4.47 0.73 -1.22; Ta(s) 5.34 -1.97 -0.55; Ta(s) -3.98 -0.12 -0.47; Ta(s) -3.72 -3.59 -0.78; Ta(s) -0.40 -3.80 -0.52"}, "notes_on_the_results": {"doubts": ["It has a ring that lies on the slab, and holds its Ta by only one carbon, so it's well on the way to splitting."]}, "run_times": ["a search for a fragment's poses with the learned potential PET-MAD (194 atoms): 3,048 s on 16 vCPUs (Intel Xeon).", "relaxations with a learned potential, and not DFT (194 atoms): 48 s on one shared H100.", "rev-vdW-DF2 relaxation of a slab, 6 runs (168 to 194 atoms): 202 to 2,656 s each on 16 vCPUs (AMD EPYC, AMD EPYC 9755, Intel Xeon).", "a run of the DFT code that needed more memory, 2 runs (168 to 194 atoms): 312 to 885 s each on 16 vCPUs (AMD EPYC, AMD EPYC 9755).", "rev-vdW-DF2 single point on a slab, with a search for lower electronic states, 2 runs (168 to 194 atoms): 890 to 1,165 s each on 32 vCPUs (AMD EPYC, AMD EPYC 9755).", "r²SCAN+rVV10 single point on a slab, with a search for lower electronic states, 2 runs (168 to 194 atoms): 1,000 to 1,178 s each on 16 vCPUs (AMD EPYC 9755, Intel Xeon).", "optB88-vdW single point on a slab, with a search for lower electronic states, 2 runs (168 to 194 atoms): 467 to 496 s each on 16 vCPUs (AMD EPYC 9755, Intel Xeon).", "RPBE single point on a slab, with a search for lower electronic states, 2 runs (168 to 194 atoms): 431 to 461 s each on 16 vCPUs (AMD EPYC 9755, Intel Xeon).", "rev-vdW-DF2 single point on a slab, with a search for lower electronic states (168 atoms): 192 s on 16 vCPUs (AMD EPYC).", "rev-vdW-DF2 force constants of an adsorbate by finite differences in the DFT code, 5 runs (194 atoms): 5,349 to 7,125 s each on 16 vCPUs (AMD EPYC 9755, Intel Xeon 6975P-C)."]}